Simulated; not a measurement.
{"formula": "Sc7SnS5", "space_group": "Cmcm", "property": "plasma frequency and Fermi velocity", "method": {"name": "r²SCAN", "program": "The DFT code and BoltzTraP2 26.3.1", "known_error": "In our tests on 28 metals, its plasma frequencies missed the measured ones by 13% in the median and were mostly too high, most of all in the magnets Fe and FeSn, at 1.7 and 2.6 times the measured."}, "notes": ["BoltzTraP2 interpolated the bands from 1544 irreducible k-points. The sums over the Fermi surface are at 300 K, without spin–orbit coupling. The plasma frequency is Drude's, unscreened. All electrons are taken to have one mean free path λ, which isn't calculated. Correlations that make electrons heavier are left out."], "structure": {"cell": {"a": 3.697, "b": 12.249, "c": 21.977}, "sites": [["Sc", "4c", 0, 0.4916, 0.25], ["Sc", "8f", 0, 0.0934, 0.6126], ["Sc", "8f", 0, 0.1762, 0.173], ["Sc", "8f", 0, 0.3611, 0.5354], ["Sn", "4c", 0, 0.8066, 0.25], ["S", "4a", 0, 0, 0], ["S", "8f", 0, 0.2746, 0.0714], ["S", "8f", 0, 0.4543, 0.6393]], "relaxed_in": "r²SCAN", "starting_structure": "a calculated one from the Alexandria database"}, "values": {"plasma_frequency_eV": 2.58, "rms_fermi_velocity_1e5_m_per_s": 2.52, "resistivity_times_mean_free_path_1e-16_ohm_m2": 20.3, "lowest_plasma_frequency_eV": 2.06, "highest_plasma_frequency_eV": 3.04, "resistivity_times_mean_free_path_along_best_axis_1e-16_ohm_m2": 15.0, "resistivity_times_mean_free_path_along_worst_axis_1e-16_ohm_m2": 28.8}, "ground_state": {"method": "r²SCAN", "program": "dft", "energy_above_hull_meV_per_atom": 14, "magnetic_order": "none"}, "notes_on_the_results": {"notes": ["The plasma frequency is 3.04 eV along a, 2.53 along b and 2.06 along c, with a root mean square of 2.58. On their own k-mesh, these sums have 0.76 states per eV and atom at the Fermi level.", "The resistivity times λ is 15.0 × 10⁻¹⁶ Ω m² along a, 21.6 along b and 28.8 along c, with a harmonic mean of 20.3."]}, "run_times": {"this_property": ["r²SCAN single point with band energies, 10 runs (26 atoms, 96 k-points): from 40 s (bands at 54 k-points) to 3.0 min (bands at 320 k-points) on 16 vCPUs, summing to 20 min.", "BoltzTraP2, band interpolation and Boltzmann transport, 5 runs (26 atoms, 14 bands): from 3 s (54 irreducible k-points) to 15 s (1,544 irreducible k-points) on 4 vCPUs (AMD EPYC), summing to 30 s.", "Together these used 5.3 vCPU-hours."]}}